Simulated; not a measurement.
{"formula": "Mn3FeO8", "space_group": "P6_3mc", "property": "a calculation that gave no result", "of": {"calculation": "the phonons' Boltzmann equation", "settings": {"functional": "r2SCAN+U", "temperature": 300, "grain": 100}}, "method": {"name": "the phonons' Boltzmann equation, for the crystal as relaxed in r²SCAN+U (U = 1.7 eV on Mn and 2.5 eV on Fe)", "program": "dft"}, "notes": ["The remaining notes are on the crystal's structure and ground state.", "In our tests on oxides, the gap in r²SCAN with a U missed measured ones by 0.5 eV on average, and was about as often too wide as too narrow.", "r²SCAN+U can choose the wrong magnetic order, or give one to a crystal that really has none."], "caution": "The crystal's structure or ground state is in some doubt; see the notes after the results.", "structure": {"cell": {"a": 5.677, "c": 8.851}, "sites": [["Mn", "6c", 0.1678, 0.8322, 0], ["Fe", "2b", "1/3", "2/3", 0.2792], ["O", "2a", 0, 0, 0.1044], ["O", "2b", "1/3", "2/3", 0.8909], ["O", "6c", 0.1659, 0.8341, 0.3898], ["O", "6c", 0.4801, 0.5199, 0.1245]], "relaxed_in": "r²SCAN+U (U = 1.7 eV on Mn and 2.5 eV on Fe)", "starting_structure": "a calculated one from the Alexandria database"}, "ground_state": {"method": "r²SCAN+U", "program": "dft", "energy_above_hull_meV_per_atom": 95, "magnetic_order": "ferrimagnetic", "kind_of_order_is_decided_in_this_method": false}, "notes_on_the_results": {"notes": ["The conductivity isn't settled, since in 2 of the first 2 pairs of displaced supercells the electrons settled with other magnetic moments than the crystal's at rest.", "The remaining notes are on the crystal's structure and ground state.", "The magnetic order is undecided, since the lowest states are too close to rank with confidence.", "In its magnetic order, a distortion shifts atoms by up to 0.08 Å, which is averaged out in the structure that is given."]}, "run_times": {"this_calculation": ["Drawing of randomly displaced supercells: 3 s on 4 vCPUs (AMD EPYC).", "r²SCAN+U single point, 4 runs (spin-polarised): from 37 s (72 atoms, 2×2×2 k-mesh) to 2.1 min (120 atoms, 6 k-points) on 16 vCPUs (Intel Xeon), summing to 5.0 min.", "Together these used 80 vCPU-minutes."]}}